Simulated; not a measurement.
{"formula": "La3Al2VO9", "space_group": "C2/m", "property": "Bader charges", "method": {"name": "r²SCAN+U (U = 1 eV on V), with Bader's analysis of the density", "program": "our DFT code", "known_error": "In our tests on over 100 crystals, our DFT code's and VASP's mean charges of an element differed by 0.01 e in the median, and by about 0.3 e at most, in perchlorates, where our DFT code's match a calculation with all the electrons."}, "notes": ["Sites are numbered by element in the order of the structure's list, and are given only where an element's atoms differ by 0.05 e or more.", "A Bader charge is not an oxidation state: in a salt it's usually smaller, and in an alloy it also counts how the atoms share the space.", "Our own script averages the atoms' charges, and gives any maximum of the density on a bond between two like atoms of a non-metal or metalloid to those atoms.", "The remaining notes are on the crystal's structure and ground state.", "In our tests on oxides, the gap in r²SCAN with a U missed measured ones by 0.5 eV on average, and was about as often too wide as too narrow.", "r²SCAN+U can choose the wrong magnetic order, or give one to a crystal that really has none.", "With a U, an order of the d orbitals can distort a crystal far more than it really does."], "structure": {"cell": {"a": 9.41, "b": 5.389, "c": 6.648, "beta": 90.85}, "sites": [["La", "2a", 0, 0, 0], ["La", "4i", 0.3326, 0, 0.6675], ["Al", "4i", 0.3343, 0, 0.1617], ["V", "2c", 0, 0, 0.5], ["O", "2b", 0, 0.5, 0], ["O", "4e", 0.25, 0.25, 0], ["O", "4i", 0.1765, 0, 0.3308], ["O", "8j", 0.0805, 0.2552, 0.6753]], "relaxed_in": "r²SCAN+U (U = 1 eV on V)", "starting_structure": "a calculated one from the Alexandria database"}, "values": {"mean_charges_e": {"La": 2.15, "Al": 2.6, "V": 1.94, "O": -1.51}, "charges_of_unlike_sites_e": {"O1": -1.58, "O2": -1.58, "O3": -1.48, "O4": -1.47}, "mean_basin_volumes_Å3": {"La": 17.1, "Al": 3.0, "V": 7.2, "O": 11.6}}, "ground_state": {"method": "r²SCAN+U", "program": "our DFT code", "energy_above_hull_meV_per_atom": 24, "magnetic_order": "antiferromagnetic"}, "notes_on_the_results": {"notes": ["The remaining notes are on the crystal's structure and ground state.", "The crystal's relaxation began in space group P-3m1 with 15 atoms in the primitive cell, and didn't keep that symmetry."]}, "run_times": {"this_property": ["Our DFT code, r²SCAN+U single point with Bader charges (30 atoms, 144 k-points, spin-polarised): 44 s on 16 vCPUs (AMD EPYC)."]}}